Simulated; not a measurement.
{"material": "amorphous Sb₂₂Ge₈S₇₀", "nominal_atomic_percent": {"Ge": 8.0, "S": 70.0, "Sb": 22.0}, "how_its_cells_were_made": "A learned potential (a NEP) cooled 6 melts of about 100 atoms (starting temperature 1200 K) at 0.7 K/ps, under 0.3 GPa, and another, PET-MAD, annealed them. VASP, in r²SCAN+rVV10 without spin, then relaxed each glass's atoms and volume at 0 K. The melts were cooled under a load, which was chosen to bring six trial glasses near their measured densities. So fast a quench leaves more disorder than a real glass has, and the composition may really crystallise or unmix.", "cell": "Number 1 of 6. One cell's values scatter about the glass's.", "atoms_in_the_cell": {"Ge": 8, "S": 70, "Sb": 22}, "structure": {"method": "A learned potential's quench, last relaxed in r²SCAN+rVV10 by our DFT code.", "cubic_cell_side_angstrom": 14.07, "positions_angstrom": {"Ge": [[13.68, 10.34, 5.07], [4.65, 4.44, 8.07], [3.57, 7.63, 1.4], [3.99, 12.35, 5.91], [5.36, 2.82, 11.12], [11.06, 6.3, 12.46], [9.85, 0.55, 9.41], [4.9, 9.2, 10.29]], "S": [[5.07, 11.42, 10.2], [1.81, 11.67, 13.92], [4.47, 9.65, 1.59], [13.44, 11.58, 6.89], [4.96, 13.07, 2.77], [3.53, 4.56, 4.16], [13.55, 9.49, 11.9], [11.56, 5.08, 7.46], [10.97, 12.71, 1.22], [8.04, 12.64, 4.28], [10.57, 5.45, 0.36], [3.16, 2.48, 11.08], [11.7, 2.34, 12.6], [3.18, 6.07, 7.8], [12.08, 0.32, 9.45], [6.29, 8.35, 11.79], [14.02, 3.74, 1.08], [0.11, 6.63, 9.44], [10.11, 3.39, 3.09], [1.64, 10.34, 4.04], [6.26, 4.73, 6.54], [5.71, 4.73, 10.0], [8.82, 2.81, 6.14], [8.25, 8.25, 3.08], [8.49, 7.12, 6.69], [2.33, 1.68, 2.45], [0.31, 3.21, 8.88], [5.78, 2.53, 2.13], [10.4, 8.47, 12.29], [1.06, 2.75, 5.44], [5.08, 7.53, 4.83], [8.45, 10.6, 9.86], [7.26, 0.03, 3.34], [9.2, 2.66, 9.16], [13.3, 6.17, 12.57], [0.98, 8.97, 2.63], [2.2, 13.46, 5.33], [5.04, 6.03, 1.18], [0.72, 12.27, 10.3], [13.57, 8.28, 5.97], [11.2, 7.26, 4.14], [10.84, 1.59, 2.44], [8.38, 3.09, 4.05], [10.92, 9.33, 14.02], [6.09, 1.01, 10.04], [11.51, 8.65, 8.82], [2.47, 7.92, 13.54], [6.87, 2.69, 6.58], [13.02, 10.03, 13.71], [6.3, 3.16, 13.05], [2.01, 7.23, 2.99], [7.89, 13.98, 1.16], [8.98, 13.4, 7.79], [13.63, 0.05, 3.0], [4.4, 0.11, 13.87], [12.31, 10.63, 3.37], [3.85, 10.45, 6.99], [8.93, 12.3, 1.13], [0.6, 0.65, 13.7], [9.91, 5.53, 10.76], [5.38, 13.59, 7.12], [5.08, 11.58, 4.09], [5.9, 8.35, 8.45], [9.4, 6.63, 3.56], [13.15, 11.14, 10.54], [12.08, 1.35, 6.15], [9.43, 13.85, 11.47], [3.72, 2.52, 7.47], [2.73, 8.78, 10.24], [9.96, 10.42, 6.14]], "Sb": [[11.34, 3.81, 9.67], [12.94, 5.93, 0.94], [2.46, 6.3, 10.15], [10.76, 8.11, 6.51], [7.95, 8.2, 9.9], [13.85, 9.49, 8.29], [0.03, 2.9, 12.82], [3.81, 0.75, 9.2], [0.25, 1.34, 7.25], [11.85, 14.02, 11.93], [4.15, 2.18, 4.02], [14.06, 5.13, 7.39], [10.35, 11.36, 8.42], [6.09, 11.21, 7.95], [2.12, 13.32, 2.82], [11.47, 12.98, 3.65], [4.21, 2.51, 0.23], [5.71, 5.49, 3.54], [2.43, 13.61, 12.46], [13.0, 2.33, 4.06], [3.62, 10.1, 13.4], [7.12, 8.75, 5.3]]}}, "density": {"method": "The volume that VASP's r²SCAN+rVV10 gave after the learned potential's quench.", "known_error": "It was about 4% under the measured density in 32 chalcogenide glasses and films.", "g_per_cm3": 3.28}, "thermal_conductivity": {"method": "Calculated by the harmonic theory of Allen and Feldman, in r²SCAN+rVV10 without spin, by our plane-wave PAW DFT code. That relaxed the cell's atoms again at its volume, to 0.003 eV/Å, and found its force constants by perturbation theory, at 300 eV and Γ. They were interpolated to 4×4×4 wavevectors, with the long-ranged forces of the Born charges. A mode's diffusivity sums its couplings to the others by the heat flux, and we gave that sum's delta function a Gaussian's standard deviation of 0.54 meV, which is four spacings of the lower half of the modes. The modes have Bose–Einstein statistics, and the structure is frozen at every temperature. Anharmonicity, the long free paths of sound waves, any electrons' heat and a film's interfaces are left out.", "known_error": "It usually reads low, and it failed its check on changes. For about 35 chalcogenide glasses and films at room temperature, it gave a median of about 0.75 of the measured value, and 0.6 to 1.15 for eight in ten. Most bulk selenides read about 0.7, as did Ge₂Sb₂Te₅, the best-measured film, while one laboratory's films and two Te-rich glasses mostly read high. It followed the changes among bulk Ge–Ga–Se glasses, but among like tellurides it did worse than assuming none. Other temperatures are unchecked, and many such glasses soften or crystallise below 600 K.", "at_300_k_w_per_m_k": 0.174, "along_x_y_and_z_at_300_k_w_per_m_k": [0.164, 0.187, 0.171], "by_temperature_w_per_m_k": {"100 K": 0.144, "150 K": 0.16, "200 K": 0.167, "250 K": 0.171, "300 K": 0.174, "400 K": 0.177, "500 K": 0.178, "600 K": 0.179}}, "dielectric_response": {"method": "Perturbation theory in r²SCAN+rVV10 by our DFT code, on one shifted k-point, with the ions' part from the harmonic modes at Γ. One soft mode can dominate that part in a cell.", "known_error": "These weren't checked against measurements, and defect levels in a quenched cell's gap can inflate them. In 99 chalcogenide cells the electronic constant was a median 6% above that of a method in VASP, and the static one 9%. In this cell, the program warned that the k-points may be too few for this response.", "electronic_dielectric_constant": 6.95, "static_dielectric_constant": 15.1, "mean_born_charges_e": {"Ge": 2.67, "S": -1.22, "Sb": 2.9}}, "run_times": ["r²SCAN+rVV10 relaxation, perturbation theory with a field and Allen–Feldman sums in our DFT code (100 atoms): 581 s on 16 vCPUs (AMD EPYC)."]}